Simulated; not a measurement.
{"series": "HCl splitting across Ga–O in amorphous films", "what_changes": "the film", "about": "These values are gathered from the members' own records, and the series may have further members that aren't given here. A pair of members is compared in the methods that have both. The methods disagree on it if two put it in opposite orders, each by more than any stated margin, and it's otherwise too close to tell if one is within that margin. Signs are counted likewise. A percentage is null where the mean size is within the margin. Agreement between methods doesn't show that they're right.", "quantities": [{"quantity": "the lowest energy of reaction, in eV", "methods_and_checks": ["Plane-wave PAW DFT in VASP 6.6.1, at Γ, in periodic amorphous cells with no surface, which a learned potential quenched or annealed and DFT relaxed. The learned potential PET-MAD searched the bonds, and r²SCAN+rVV10 repeated a few. The other methods are single points at its structures. A molecule H–Y splits across a bond M–X, to give M–Y and X–H. It reacts, with no second one to help it, and energies have no zero-point term. A top is a path's highest saddle, and its barrier counts from the lowest minimum found before it, inside the film. A lowest value is among the few bonds that DFT repeated, and a typical one is a mean over about three near the potential's median. Energies over the free gas include the strain of making room in a cell of fixed volume, which a surface would spare, and which can outweigh the bonds' own energies in a dense film or for a large molecule. At a metal, Y usually ends among several cations, of which M is only one and needn't be the nearest, so a film's different bonds can give much the same products. In a silicate X may have no second Si, so that the reaction there cuts no bridge between two Si. These reactions missed our thin check against measurements: the lowest energies of reaction were about 1.1 eV (530%) too low, the measured ones lay between our lowest and typical ones, and one of three orders was wrong. In small molecules all four functionals put such tops about 0.2 eV (15%) under CCSD(T)'s, so their agreement doesn't bound the error. A typical value is also unsure by about 0.2 eV (11 to 27%), from the choice of bonds. In films with a metal, a harder search moved values by up to 0.4 eV (about half their size), and a large molecule's typical ones by far more."], "members": [{"member": "amorphous Ga₂O₃", "note": "M and X stay bonded.", "r²SCAN+rVV10": -1.69, "r²SCAN": -1.3, "rev-vdW-DF2": -1.36, "PBE0-D3(BJ)": -1.65}, {"member": "amorphous InGaZnO₄", "note": "With the gas taken from the path's start, the film relaxes to a form 0.46 eV over its first, so energies over the bare film may be too high by as much.", "r²SCAN+rVV10": -1.11, "r²SCAN": -0.63, "rev-vdW-DF2": -1.19, "PBE0-D3(BJ)": -0.65}], "agreement": {"margin": 0.1, "all methods": {"on_each_member's_sign": {"agree": 2, "disagree": 0}, "on_each_pair's_order": {"agree": 1, "disagree": 0}}, "r²SCAN against r²SCAN+rVV10": {"on_each_member's_sign": {"agree": 2, "disagree": 0}, "on_each_pair's_order": {"agree": 1, "disagree": 0}, "mean_difference": 0.435, "mean_absolute_difference_as_percent_of_the_mean_size": 31.1, "mean_absolute_difference_in_changes_between_members_as_percent_of_their_mean_size": 15.5}, "rev-vdW-DF2 against r²SCAN+rVV10": {"on_each_member's_sign": {"agree": 2, "disagree": 0}, "on_each_pair's_order": {"agree": 1, "disagree": 0}, "mean_difference": 0.125, "mean_absolute_difference_as_percent_of_the_mean_size": 14.6, "mean_absolute_difference_in_changes_between_members_as_percent_of_their_mean_size": 70.7}, "PBE0-D3(BJ) against r²SCAN+rVV10": {"on_each_member's_sign": {"agree": 2, "disagree": 0}, "on_each_pair's_order": {"agree": 1, "disagree": 0}, "mean_difference": 0.25, "mean_absolute_difference_as_percent_of_the_mean_size": 17.9, "mean_absolute_difference_in_changes_between_members_as_percent_of_their_mean_size": 72.4}}}, {"quantity": "a typical energy of reaction, in eV", "methods_and_checks": ["Plane-wave PAW DFT in VASP 6.6.1, at Γ, in periodic amorphous cells with no surface, which a learned potential quenched or annealed and DFT relaxed. The learned potential PET-MAD searched the bonds, and r²SCAN+rVV10 repeated a few. The other methods are single points at its structures. A molecule H–Y splits across a bond M–X, to give M–Y and X–H. It reacts, with no second one to help it, and energies have no zero-point term. A top is a path's highest saddle, and its barrier counts from the lowest minimum found before it, inside the film. A lowest value is among the few bonds that DFT repeated, and a typical one is a mean over about three near the potential's median. Energies over the free gas include the strain of making room in a cell of fixed volume, which a surface would spare, and which can outweigh the bonds' own energies in a dense film or for a large molecule. At a metal, Y usually ends among several cations, of which M is only one and needn't be the nearest, so a film's different bonds can give much the same products. In a silicate X may have no second Si, so that the reaction there cuts no bridge between two Si. These reactions missed our thin check against measurements: the lowest energies of reaction were about 1.1 eV (530%) too low, the measured ones lay between our lowest and typical ones, and one of three orders was wrong. In small molecules all four functionals put such tops about 0.2 eV (15%) under CCSD(T)'s, so their agreement doesn't bound the error. A typical value is also unsure by about 0.2 eV (11 to 27%), from the choice of bonds. In films with a metal, a harder search moved values by up to 0.4 eV (about half their size), and a large molecule's typical ones by far more."], "members": [{"member": "amorphous Ga₂O₃", "note": "It's over 3 bonds. M and X stay bonded at 2 of them. A doubt at one of them: With the gas taken from the path's start, the film relaxes to a form 0.87 eV over its first, so energies over the bare film may be too high by as much.", "r²SCAN+rVV10": 0.58, "r²SCAN": 0.97, "rev-vdW-DF2": 0.89, "PBE0-D3(BJ)": 0.63}, {"member": "amorphous InGaZnO₄", "note": "It's over 3 bonds. The potential found a path of this reaction's own at only 12 of 24 random bonds. M and X stay bonded at 3 of them. A doubt at one of them: With the gas taken from the path's start, the film relaxes to a form 0.72 eV over its first, so energies over the bare film may be too high by as much. A doubt at one of them: With the gas taken from the path's start, the film relaxes to a form 0.11 eV over its first, so energies over the bare film may be too high by as much.", "r²SCAN+rVV10": 1.14, "r²SCAN": 1.55, "rev-vdW-DF2": 1.51, "PBE0-D3(BJ)": 1.19}], "agreement": {"margin": 0.1, "all methods": {"on_each_member's_sign": {"agree": 2, "disagree": 0}, "on_each_pair's_order": {"agree": 1, "disagree": 0}}, "r²SCAN against r²SCAN+rVV10": {"on_each_member's_sign": {"agree": 2, "disagree": 0}, "on_each_pair's_order": {"agree": 1, "disagree": 0}, "mean_difference": 0.4, "mean_absolute_difference_as_percent_of_the_mean_size": 46.5, "mean_absolute_difference_in_changes_between_members_as_percent_of_their_mean_size": 3.6}, "rev-vdW-DF2 against r²SCAN+rVV10": {"on_each_member's_sign": {"agree": 2, "disagree": 0}, "on_each_pair's_order": {"agree": 1, "disagree": 0}, "mean_difference": 0.34, "mean_absolute_difference_as_percent_of_the_mean_size": 39.5, "mean_absolute_difference_in_changes_between_members_as_percent_of_their_mean_size": 10.7}, "PBE0-D3(BJ) against r²SCAN+rVV10": {"on_each_member's_sign": {"agree": 2, "disagree": 0}, "on_each_pair's_order": {"agree": 1, "disagree": 0}, "mean_difference": 0.05, "mean_absolute_difference_as_percent_of_the_mean_size": 5.8, "mean_absolute_difference_in_changes_between_members_as_percent_of_their_mean_size": 0.0}}}]}